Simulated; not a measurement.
{"property": "core-level binding energies and their shifts (XPS)", "surface": "hydroxylated α-Al₂O₃(0001), with 15.3 bridging OH per nm²", "species": "What this step leaves on the surface.", "step": "First ligand exchange, on hydroxylated α-Al₂O₃(0001), with 15.3 bridging OH per nm²: Sb(NMe₂)₃ binds at O–H and loses NMe₂ as HNMe₂", "equation": "O–H* + Sb(NMe₂)₃ → O–Sb(NMe₂)₂* + HNMe₂", "notation": "A star marks what is bound to the surface. NMe₂ is dimethylamido.", "molecules": ["Sb(NMe₂)₃, tris(dimethylamido)antimony", "HNMe₂, dimethylamine"], "structure_from": "r²SCAN+rVV10 in our DFT code relaxed it, after a search with a learned potential. In that functional the step's energy is -1.07 eV, where a negative one is downhill. That doesn't show that the step occurs, and the product may have lower forms.", "series": ["Core levels after a step on several surfaces: Sb(NMe₂)₃ binds at X–H and loses NMe₂ as HNMe₂, changing the surface", "Core levels after a step on hydroxylated α-Al₂O₃(0001), with 15.3 bridging OH per nm²: M(NMe₂)₃ binds at O–H and loses NMe₂ as HNMe₂, changing the central atom M", "Core levels after a step on hydroxylated α-Al₂O₃(0001), with 15.3 bridging OH per nm²: SbL₃ binds at O–H and loses L as HL, changing the ligand L"], "slab": "The slab was cut from the bulk crystal, with 4 Al–O₃–Al layers, of which the lowest is held. Each outer Al was replaced by three H. Its back is bare and relaxed. Here its cell has 49 Al, 84 O, 32 H, Sb, 4 C and 2 N in all, on 1.37 nm², which makes 0.73 of the added species per nm².", "definition": "A binding energy is the energy that takes one electron out of that atom's core shell, with the other electrons relaxed and the nuclei held, as in the main line of an X-ray photoelectron spectrum (XPS). It counts from the clean face's vacuum level, with the substrate's own lines held where they are on the clean face, as spectra are aligned in practice. A measured spectrum counts from the sample's Fermi level, and so lies several eV lower, so it's the distances between the lines here, the substrate's included, that compare with one. A shift is this line less the other, so that a positive one is a higher binding energy. Its initial-state part is the change in the depth of the shell's Kohn–Sham level without a hole, and its final-state part is the rest, which is negative where the hole is better screened. Satellites, multiplets and vibrations are left out.", "method": "Plane-wave PAW DFT in VASP 6.6.1, in r²SCAN, HSE06 and PBEsol, all on that one structure, with a cutoff of 450 eV, real-space projectors, Gaussian smearing of 0.05 eV, the Γ point, and the Coulomb kernel cut off across the vacuum. The PAW files are Al_GW, O, H, Sb_d_GW, C and N_GW. Each energy is the difference of two self-consistent total energies, with and without the hole (ΔSCF). The hole is spherical and has no spin, and the rest of the core is frozen. The runs have no spin. The electron leaves the slab. Our own classical correction turns the thin slab, with a hole in every cell, into a thick solid with one hole. It treats the hole as a charge in a layered dielectric (after Komsa and Pasquarello, Phys. Rev. Lett. 110, 095505, 2013), whose permittivity is the slab's own answer to a field in r²SCAN. With a hole the bands' fillings are held, with few or no empty bands, so VASP's warnings of too few bands and of their order are expected. The energy is minimised until a step gains under 3 meV, or for at most 16 steps (twice, if those still gain over 30), in PBEsol from the ground state's orbitals, and then in each other functional from the last one's. That aims at the state which grows out of the ground state, though where the hole pulls an empty level down, electrons can drift into it. Charges are Bader's, from critic2, and count the hole's own. They're only a rough guide to a shift, since a hole makes its atom's basin swell, and the border between two atoms of one element moves easily. So a species' gain of Bader electrons overstates what the hole draws from the slab, most of all where its atom is bonded to the surface. A bond here is a distance within about 0.4 Å of the sum of two covalent radii.", "scale": "The calculation gives only differences, so each functional is made to match one measured line of each element, which no shift depends on: Sb 3d5/2 at 528.2 eV from the Fermi level in antimony (as given by the X-Ray Data Booklet), with HSE06 made to match r²SCAN on SbH3 gas instead; N 1s at 405.52 eV in NH3 gas (as given by Jana and Herbert, 2023); C 1s at 290.84 eV in CH4 gas (as given by Wang and Chong, 2025); O 1s at 539.9 eV in H2O gas (as given by Ozaki et al., 2016); Al 2p3/2 at 72.7 eV from the Fermi level in aluminium (as given by Preobrajenski et al., 2021), with HSE06 made to match r²SCAN on AlCl3 gas instead. ", "known_errors": "Our lab check was on OH, water and small molecules on oxides, half of them on TiO₂. r²SCAN missed 14 measured shifts between two lines of one element in one sample by 0.30 eV on average, or 11% of their mean size (HSE06 by 0.31 eV and PBEsol by 0.29 eV), and by 1.1 at most, and had the right sign in 14 of the 14 of 0.2 eV or more. It missed 4 distances between lines of unlike elements by 0.34 eV on average, or 0.16% (HSE06 by 0.26 eV and PBEsol by 0.53 eV), and by 0.5 at most. That met our own marks. It had no case like this one, with such a species on this sort of substrate, so these values' errors may be larger. The scale of Sb and Al is set in a metallic crystal, and carries over to other materials less well. On such scales r²SCAN's binding energies of gases were off from measurements by -0.1 to +0.1 eV for Sn, -1.2 to -0.3 eV for Ti, -1.1 to -0.3 eV for Cr, +0.3 to +0.4 eV for Fe and +0.2 to +0.9 eV for Co (at most 0.3%), and no other element was tested. A distance between such a line and another element's has that error too, and shifts between like compounds should be surer. On the molecules by which we chose the PAW files, r²SCAN's shifts differed on average from those of all-electron PySCF, whose whole core relaxes, by 0.01 eV for Sb (0%; 3 molecules; 0.03 eV in the final-state part alone), 0.04 eV for N (1%; 8 molecules; 0.02 eV in the final-state part alone), 0.05 eV for C (1%; 10 molecules; 0.03 eV in the final-state part alone), 0.03 eV for O (2%; 8 molecules; 0.05 eV in the final-state part alone) and 0.15 eV for Al (6%; 6 molecules; 0.09 eV in the final-state part alone). In tests on a few insulators and semiconductors, a line moved by 0.03 eV on average and 0.16 at most with the holes twice as far apart, at the same coverage (21 holes, in PBEsol); by 0.03 eV on average and 0.10 at most with a thicker slab (9 holes, in PBEsol); by 0.01 eV on average and 0.08 at most with a finer k-mesh (15 holes, in PBEsol); by 0.03 eV on average and 0.13 at most with a cutoff of 600 eV and exact projectors (9 holes, in r²SCAN). Between our thin slabs of one compound, the distance of the substrate's own lines from each other varies by up to about 0.4 eV (0.7 in SrTiO₃). No shift of a surface species from a free molecule was checked against measurements, and such a one also has the error of the face's vacuum level. The lines are for this coverage, and include the field of the species in the other cells. In three PBEsol tests outside metals, a quarter of the coverage moved a line by 0.14 to 0.37 eV, or 14 to 27% of the species' change to the vacuum level. A line also depends on its structure: bonds 0.02 Å shorter moved one molecule's Hf 4f by 0.22 eV.", "substrate": {"about": "Its own lines are of a hole on one atom near the clean slab's middle, which is only 4 Å under its outermost atoms, moved by their initial-state shifts to the mean of that element's atoms there.", "binding_energy_eV": {"Al 2p3/2": {"r²SCAN": 77.52, "HSE06": 77.42, "PBEsol": 77.28}, "O 1s": {"r²SCAN": 534.24, "HSE06": 534.16, "PBEsol": 534.34}}, "standard_deviation_of_those_atoms'_levels_in_r²SCAN_eV": {"Al": 0.13, "O": 0.04}, "electronic_permittivity_in_the_slab's_middle_in_r²SCAN": 3.2, "change_of_the_vacuum_level_from_the_clean_face's_in_r²SCAN_eV": -0.08}, "lines": [{"line": "Sb 3d5/2", "atom": "Sb1", "which_is": "Sb in C4H12N2Sb, bonded to 2 N, and to O of the surface", "atoms_like_it_with_itself": 1, "bond_lengths_ang": {"N": [2.08, 2.09], "surface O": [1.95]}, "height_over_the_clean_face's_outermost_heavy_atom_ang": 1.9, "doubt": "Its energy was slow to settle, probably as electrons drifted into a level that the hole pulls down. So every functional's value may include some or all of that transfer, and a measured line may be split, or lie higher. ", "binding_energy_eV": {"r²SCAN": 534.03, "HSE06": 534.16, "PBEsol": 533.99}, "shifts": [{"from": "free Sb(NMe2)3's Sb bonded to 3 N", "eV": {"r²SCAN": -0.66, "HSE06": -0.64, "PBEsol": -0.67}, "initial-state_part_in_r²SCAN_eV": 0.08, "final-state_part_in_r²SCAN_eV": -0.74}], "in_r²SCAN": {"bader_charge_without_and_with_the_hole_e": [1.76, 2.05], "species'_gain_of_bader_electrons_with_the_hole": 0.28, "correction_for_the_hole's_images_already_included_eV": 2.47}}, {"line": "N 1s", "atom": "N2", "which_is": "N in C4H12N2Sb, bonded to 2 C and Sb", "atoms_like_it_with_itself": 2, "bond_lengths_ang": {"C": [1.45, 1.45], "Sb": [2.09]}, "hydrogen_bonds": ["accepted from O, 1.84 Å from the H"], "height_over_the_clean_face's_outermost_heavy_atom_ang": 2.5, "doubt": "Its energy was slow to settle, probably as electrons drifted into a level that the hole pulls down. So every functional's value may include some or all of that transfer, and a measured line may be split, or lie higher. ", "binding_energy_eV": {"r²SCAN": 402.55, "HSE06": 402.59, "PBEsol": 402.74}, "shifts": [{"from": "free Sb(NMe2)3's N bonded to 2 C and Sb", "eV": {"r²SCAN": -0.76, "HSE06": -0.77, "PBEsol": -0.75}, "initial-state_part_in_r²SCAN_eV": -0.04, "final-state_part_in_r²SCAN_eV": -0.72}], "in_r²SCAN": {"bader_charge_without_and_with_the_hole_e": [-1.28, -1.2], "species'_gain_of_bader_electrons_with_the_hole": 0.18, "range_of_the_like_atoms'_initial-state_shifts_from_this_one_eV": [0.0, 0.11], "correction_for_the_hole's_images_already_included_eV": 2.53}}, {"line": "C 1s", "atom": "C3", "which_is": "C in C4H12N2Sb, bonded to 3 H and N", "atoms_like_it_with_itself": 4, "bond_lengths_ang": {"H": [1.09, 1.1, 1.1], "N": [1.45]}, "height_over_the_clean_face's_outermost_heavy_atom_ang": 2.9, "doubt": "Its energy was slow to settle, probably as electrons drifted into a level that the hole pulls down. So every functional's value may include some or all of that transfer, and a measured line may be split, or lie higher. ", "binding_energy_eV": {"r²SCAN": 290.12, "HSE06": 290.13, "PBEsol": 290.12}, "shifts": [{"from": "free Sb(NMe2)3's C bonded to 3 H and N", "eV": {"r²SCAN": -0.79, "HSE06": -0.79, "PBEsol": -0.79}, "initial-state_part_in_r²SCAN_eV": -0.01, "final-state_part_in_r²SCAN_eV": -0.78}], "in_r²SCAN": {"bader_charge_without_and_with_the_hole_e": [0.35, -0.74], "species'_gain_of_bader_electrons_with_the_hole": 0.12, "range_of_the_like_atoms'_initial-state_shifts_from_this_one_eV": [-0.13, 0.17], "correction_for_the_hole's_images_already_included_eV": 2.57}}, {"line": "O 1s", "atom": "O4", "which_is": "surface O bonded to 2 Al, and to Sb of the species", "atoms_like_it_with_itself": 1, "bond_lengths_ang": {"Al": [1.83, 1.96], "species Sb": [1.95]}, "hydrogen_bonds": ["accepted from O, 2.19 Å from the H"], "height_over_the_clean_face's_outermost_heavy_atom_ang": 0.1, "doubt": "Its energy was slow to settle, probably as electrons drifted into a level that the hole pulls down. So every functional's value may include some or all of that transfer, and a measured line may be split, or lie higher. ", "binding_energy_eV": {"r²SCAN": 534.43, "HSE06": 534.36, "PBEsol": 534.55}, "shifts": [{"from": "the substrate's own line", "eV": {"r²SCAN": 0.19, "HSE06": 0.21, "PBEsol": 0.21}, "initial-state_part_in_r²SCAN_eV": 0.47, "final-state_part_in_r²SCAN_eV": -0.28}], "in_r²SCAN": {"bader_charge_without_and_with_the_hole_e": [-1.45, -0.87], "correction_for_the_hole's_images_already_included_eV": 2.34}}], "agreement_of_the_functionals": {"shifts_whose_sign_they_agree_on": 4, "shifts_whose_sign_they_disagree_on": 0, "their_mean_span": "0.02 eV, or 3% of the shifts' mean size"}, "clean_face's_top_atoms'_binding_energies_in_r²SCAN_eV": ["O bonded to H and 2 Al, 0.0 Å deep: 535.89", "O bonded to 4 Al, 2.2 Å deep: 534.48"], "structure": {"about": "In Å, with z along the outward normal. The atoms with lines are numbered, and the rest of the species and the slab's nearest atoms follow.", "cell_ang": [[12.576, 0.0, 0.0], [-6.288, 10.891, 0.0], [0.0, 0.0, 22.0]], "atoms": ["Sb1 0.00 0.00 0.00", "N2 -1.97 -0.33 0.61", "C3 -0.58 2.97 0.98", "O4 -0.50 0.37 -1.85", "N 0.38 1.95 0.60", "C 1.63 2.09 1.33", "H -0.12 3.96 0.87", "H -0.92 2.87 2.02", "H -1.45 2.93 0.32", "H 2.36 1.34 1.00", "H 2.06 3.08 1.15", "H 1.51 1.98 2.42", "C -2.93 0.69 1.00", "C -2.10 -1.52 1.44", "H -2.92 1.50 0.27", "H -2.75 1.10 2.00", "H -3.94 0.26 0.99", "H -1.41 -2.29 1.10", "H -3.11 -1.93 1.35", "H -1.92 -1.33 2.51", "H 0.56 2.52 -1.04", "Al -2.02 0.76 -2.78", "H -2.75 -0.56 -1.04", "Al 0.68 1.29 -3.11", "H -0.74 -1.80 -1.97", "H -1.65 2.90 -1.94", "O -2.42 2.31 -1.91", "H -4.83 2.16 -1.05", "H -1.21 5.24 -1.05", "H 3.27 3.64 -1.04", "O 0.43 2.77 -1.98", "O 2.06 0.72 -1.86", "H -3.91 -2.49 -1.05", "O -0.89 1.70 -4.05", "O -1.72 -0.69 -4.05", "O -3.14 -0.38 -1.92", "O 1.10 -0.32 -4.03", "H -3.63 4.02 -1.10", "H 2.78 1.37 -1.81", "O -1.50 -2.39 -1.90", "O 1.36 -1.92 -1.91", "O -4.97 1.86 -1.95", "O -1.38 4.97 -1.95", "H 1.79 -2.25 -1.12"]}, "run_times": ["the ground state of a slab in VASP, in PBEsol and then r²SCAN and then HSE06, with its answer to a field (172 atoms): 5,181 s on 16 vCPUs (AMD EPYC).", "a core hole of a slab in VASP, in PBEsol and then r²SCAN and then HSE06, 4 runs (172 atoms): 1,890 to 2,136 s each on 16 vCPUs (AMD EPYC, Intel Xeon)."]}